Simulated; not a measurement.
{"material": "amorphous SiO₂/largely crystalline HfO₂ with an oxide layer of 50% In and 50% Na", "family": "dipole layers between amorphous silica and largely crystalline hafnia", "design": {"dopant": "Na", "codopant": "In", "share": 50}, "added_cations_1e14_per_cm2": {"In": 3.63, "Na": 3.63}, "method": "Learned potentials made this structure. NEP89 quenched the two films, and PET-MAD relaxed them, and then, with every mass set to 25 u, melted the middle of the stack at 5000 K, held it at 3200 K for 4.5 ps, cooled it to 1400 K in 9 ps and then to 100 K, and relaxed it. r²SCAN at 500 eV (PAW, Γ point, dipole correction) then relaxed it for up to 12 steps, towards 0.12 eV/Å. Atoms tagged 0 stayed where the potentials put them, and those tagged 2 moved as one body. The undoped stacks' and crystalline oxides' values were calculated beforehand in the DFT code, with the same PAW files. A threshold shift is the vacuum step of a blank, which is the same stack with a layer of HfO₂, less this stack's.", "check_against_measurements": "This method missed its check: for six elements, differences between mean shifts were 0.32 V off, where 0.25 was allowed and predicting no change gives 0.44. That supports a large change's direction, and not its size. The other quantities are unchecked. No measured shift was compared for In. No measured shift was compared for Na.", "limits": "There is no silicon channel, gate metal or fixed charge, and the layer was put at the interface by hand. The potentials have no explicit long-range electrostatics. PET-MAD's energies favour large dipoles more than r²SCAN's do, so it probably exaggerates differences between layers. The slab's free faces can set its gap. The melt's height is fixed by an assumed volume for each oxide, which the added thickness mostly repeats.", "note": "This is one small glass. Its step scatters from glass to glass by 0.6 to 1.2 V, depending on the layer, so only the mean of many is a prediction. A state's shares are as the DFT code divides it among the atoms, and another division would give other shares.", "zero_of_the_shifts": "The blank only adds HfO₂ to HfO₂, which should shift nothing, yet its vacuum step lies 0.26 ± 0.05 V from that of the stack with no layer, for an unknown cause. So the zero of these shifts is unsure by about that much, and those from the blank were mostly more negative than the measured ones.", "threshold_shift_of_all_cells_V": {"mean": -0.918, "standard_error": 0.085, "cells": 128, "mean_from_the_stack_with_no_layer": -0.653}, "r2SCAN": {"vacuum_step_hafnia_less_silica_eV": 1.004, "slab_gap_eV": 2.371, "highest_filled_state_shares": {"Si": 0.0, "O": 0.96, "Hf": 0.04, "Na": 0.0, "In": 0.0}, "lowest_empty_state_shares": {"Si": 0.04, "O": 0.55, "Hf": 0.03, "Na": 0.04, "In": 0.33}, "threshold_shift_V": -2.787, "largest_force_left_eV_per_angstrom": 0.086, "dopants": {"In": {"effective_coordination_number": 4.52, "oxygen_bond_angstrom": 2.121, "share_of_its_oxygens_on_Si": 0.36, "share_of_its_oxygens_on_Hf": 0.57}, "Na": {"effective_coordination_number": 4.74, "oxygen_bond_angstrom": 2.516, "share_of_its_oxygens_on_Si": 0.74, "share_of_its_oxygens_on_Hf": 0.3}}, "Si_O_Si_bridges": 45, "oxygens_on_one_Si": 7, "O_O_bonds": 0}, "structure_from_the_learned_potentials": {"cell_angstrom": [10.5, 10.5, 29.0], "elements": "Si Si Si O O Si O Si O O O O O Si O Si O Si O O O Si O O Si O O O O O Si Si Si O Si Si O Si O O O O Si O Si O O O O O Si Si O O O Si Si O O O Si O O Si O O O O O O O O O O Hf O Hf Hf Hf O O Hf O O O O O O Hf Hf O Hf Hf O O Hf Hf O O Hf Hf Hf O O O Hf O Hf O Hf Hf O O O O O Hf O O Hf O O O O O O O O O O Hf O O O O O Hf O O Hf O O O Hf Na O Na Na In O O O In O In In Na O O O", "tags": "0111111110000101010111011111001000110011111001111100000000010000100101112111222211211221122121221212212121112212111211221111212112112221212222211111111111111111", "positions_angstrom": [[6.223, 4.49, 6.757], [5.872, 4.427, 9.758], [8.304, 2.973, 10.884], [3.053, 2.906, 12.351], [8.708, 5.921, 13.05], [1.228, 5.535, 11.008], [1.015, 4.915, 9.526], [9.547, 4.517, 13.08], [0.29, 4.798, 12.066], [4.187, 0.811, 6.106], [7.568, 8.087, 6.208], [6.368, 3.982, 8.284], [7.666, 4.291, 6.009], [4.001, 9.58, 11.645], [9.73, 7.758, 7.689], [2.513, 1.544, 13.002], [4.166, 2.169, 8.3], [7.682, 10.064, 12.773], [9.373, 4.705, 7.943], [8.628, 3.245, 12.469], [1.082, 1.217, 12.235], [0.164, 10.394, 12.658], [4.89, 8.663, 6.561], [10.107, 4.078, 14.493], [7.488, 6.996, 12.941], [5.332, 5.939, 9.817], [6.95, 7.076, 11.393], [7.174, 9.908, 11.195], [3.679, 10.112, 8.4], [10.27, 10.38, 7.416], [7.406, 0.06, 9.712], [9.988, 9.17, 8.43], [6.169, 7.696, 7.017], [6.127, 0.39, 8.581], [5.92, 7.424, 10.154], [3.843, 4.184, 11.737], [9.416, 6.224, 5.659], [9.2, 7.764, 6.154], [9.719, 3.178, 10.164], [2.774, 5.349, 11.39], [9.138, 0.33, 12.991], [10.453, 9.475, 11.331], [1.154, 8.653, 10.624], [8.571, 9.499, 9.107], [10.389, 3.931, 8.956], [4.87, 8.52, 10.655], [7.84, 1.569, 10.231], [7.191, 4.113, 10.648], [0.945, 7.109, 10.93], [7.981, 8.525, 13.29], [9.216, 4.729, 6.313], [3.746, 9.859, 6.78], [6.428, 7.874, 8.64], [5.076, 3.48, 6.151], [2.205, 9.547, 6.239], [0.645, 10.102, 6.083], [0.906, 2.618, 6.414], [0.977, 9.071, 9.05], [0.717, 1.18, 5.611], [4.652, 3.59, 10.444], [3.995, 2.358, 6.68], [5.842, 6.102, 6.718], [2.51, 2.918, 6.288], [4.596, 0.791, 9.062], [4.383, 0.558, 10.648], [0.59, 2.769, 8.034], [10.373, 3.712, 5.737], [2.5, 9.342, 11.041], [10.183, 8.895, 5.388], [6.466, 6.536, 14.13], [6.59, 0.472, 13.517], [4.858, 4.82, 12.775], [9.722, 4.645, 21.79], [5.437, 2.739, 15.4], [9.619, 1.951, 19.436], [0.68, 0.717, 19.924], [0.973, 0.51, 22.083], [6.222, 8.418, 23.18], [2.718, 3.171, 23.182], [6.222, 9.892, 21.79], [6.52, 8.829, 18.753], [8.007, 10.044, 18.101], [6.221, 1.919, 21.597], [2.769, 0.03, 18.329], [1.53, 9.33, 16.355], [4.47, 1.875, 23.555], [0.972, 1.88, 23.555], [4.798, 0.418, 19.966], [5.876, 2.056, 19.507], [9.722, 3.173, 23.182], [2.723, 9.895, 21.796], [10.135, 7.031, 19.437], [6.219, 3.17, 23.182], [9.648, 6.055, 17.808], [0.972, 7.128, 23.556], [9.725, 8.422, 23.184], [4.583, 9.916, 18.178], [2.722, 1.922, 21.597], [1.517, 3.353, 16.503], [4.472, 0.508, 22.082], [4.469, 5.756, 22.075], [2.906, 9.608, 14.792], [6.225, 7.168, 21.593], [4.422, 5.795, 20.003], [7.968, 1.875, 23.553], [0.92, 9.937, 18.31], [7.978, 6.181, 19.857], [2.933, 4.597, 19.497], [7.973, 7.125, 23.549], [0.971, 5.761, 22.079], [8.139, 4.747, 18.34], [0.968, 4.322, 23.608], [9.934, 3.564, 18.264], [4.232, 5.189, 15.441], [6.347, 5.702, 17.792], [4.47, 4.316, 23.603], [0.028, 4.652, 16.407], [1.33, 7.938, 18.659], [9.728, 1.924, 21.598], [2.722, 8.42, 23.182], [4.237, 7.894, 18.162], [4.286, 3.166, 19.11], [1.025, 5.568, 19.993], [4.055, 8.562, 13.033], [7.97, 4.317, 23.604], [7.618, 3.159, 19.402], [9.724, 9.894, 21.795], [8.019, 0.693, 19.863], [2.405, 1.605, 14.61], [6.221, 4.642, 21.79], [2.431, 7.204, 17.052], [8.155, 4.356, 16.328], [4.473, 7.123, 23.549], [2.72, 7.172, 21.595], [9.732, 7.174, 21.596], [7.807, 10.04, 16.152], [7.97, 5.757, 22.078], [9.486, 8.822, 18.718], [2.719, 4.644, 21.793], [7.972, 0.506, 22.082], [4.474, 9.565, 23.607], [7.97, 9.566, 23.608], [0.974, 9.57, 23.612], [5.894, 6.998, 19.238], [10.112, 8.281, 15.266], [6.16, 0.912, 17.817], [1.611, 1.008, 9.664], [0.292, 1.495, 15.702], [4.376, 6.622, 13.847], [3.308, 7.727, 15.281], [0.967, 9.646, 13.814], [9.816, 0.752, 17.751], [6.238, 4.837, 15.774], [2.788, 5.414, 17.799], [3.372, 3.286, 15.722], [6.218, 0.741, 15.588], [6.135, 2.74, 13.118], [4.398, 10.245, 16.033], [0.957, 6.335, 15.959], [3.534, 0.275, 12.892]]}, "structure_after_r2SCAN": {"cell_angstrom": [10.5, 10.5, 29.0], "elements": "Si Si Si O O Si O Si O O O O O Si O Si O Si O O O Si O O Si O O O O O Si Si Si O Si Si O Si O O O O Si O Si O O O O O Si Si O O O Si Si O O O Si O O Si O O O O O O O O O O Hf O Hf Hf Hf O O Hf O O O O O O Hf Hf O Hf Hf O O Hf Hf O O Hf Hf Hf O O O Hf O Hf O Hf Hf O O O O O Hf O O Hf O O O O O O O O O O Hf O O O O O Hf O O Hf O O O Hf Na O Na Na In O O O In O In In Na O O O", "tags": "0111111110000101010111011111001000110011111001111100000000010000100101112111222211211221122121221212212121112212111211221111212112112221212222211111111111111111", "positions_angstrom": [[6.223, 4.49, 6.757], [5.856, 4.438, 9.755], [8.293, 2.971, 10.89], [2.998, 2.963, 12.278], [8.685, 5.945, 13.019], [1.191, 5.575, 10.996], [0.994, 4.938, 9.515], [9.529, 4.546, 13.073], [0.267, 4.82, 12.046], [4.187, 0.811, 6.106], [7.568, 8.087, 6.208], [6.368, 3.982, 8.284], [7.666, 4.291, 6.009], [3.989, 9.617, 11.628], [9.73, 7.758, 7.689], [2.45, 1.624, 12.978], [4.166, 2.169, 8.3], [7.632, 10.088, 12.733], [9.373, 4.705, 7.943], [8.623, 3.27, 12.461], [1.018, 1.303, 12.194], [0.104, 10.473, 12.61], [4.89, 8.663, 6.561], [10.109, 4.102, 14.472], [7.47, 7.027, 12.913], [5.324, 5.952, 9.79], [6.949, 7.093, 11.357], [7.141, 9.893, 11.156], [3.679, 10.112, 8.4], [10.27, 10.38, 7.416], [7.403, 0.062, 9.703], [9.988, 9.17, 8.43], [6.169, 7.696, 7.017], [6.127, 0.39, 8.581], [5.899, 7.438, 10.15], [3.803, 4.242, 11.696], [9.416, 6.224, 5.659], [9.2, 7.764, 6.154], [9.697, 3.182, 10.147], [2.744, 5.414, 11.344], [9.069, 0.388, 12.907], [10.438, 9.559, 11.272], [1.134, 8.682, 10.63], [8.571, 9.499, 9.107], [10.389, 3.931, 8.956], [4.839, 8.534, 10.616], [7.84, 1.566, 10.226], [7.156, 4.089, 10.653], [0.874, 7.145, 10.937], [7.963, 8.559, 13.248], [9.216, 4.729, 6.313], [3.746, 9.859, 6.78], [6.428, 7.874, 8.64], [5.076, 3.48, 6.151], [2.205, 9.547, 6.239], [0.645, 10.102, 6.083], [0.906, 2.618, 6.414], [0.977, 9.071, 9.05], [0.717, 1.18, 5.611], [4.608, 3.623, 10.406], [3.995, 2.358, 6.68], [5.842, 6.102, 6.718], [2.51, 2.918, 6.288], [4.596, 0.791, 9.062], [4.389, 0.574, 10.641], [0.59, 2.769, 8.034], [10.373, 3.712, 5.737], [2.49, 9.352, 11.022], [10.183, 8.895, 5.388], [6.428, 6.59, 14.076], [6.512, 0.501, 13.418], [4.835, 4.888, 12.704], [9.619, 4.814, 21.64], [5.396, 2.809, 15.304], [9.513, 2.103, 19.303], [0.589, 0.87, 19.787], [0.87, 0.679, 21.933], [6.119, 8.587, 23.03], [2.615, 3.34, 23.032], [6.119, 10.061, 21.641], [6.429, 8.963, 18.601], [7.925, 10.172, 17.978], [6.118, 2.088, 21.448], [2.68, 0.258, 18.122], [1.483, 9.416, 16.254], [4.367, 2.044, 23.405], [0.869, 2.049, 23.406], [4.69, 0.597, 19.817], [5.798, 2.216, 19.357], [9.618, 3.342, 23.033], [2.62, 10.064, 21.647], [10.047, 7.198, 19.325], [6.116, 3.339, 23.032], [9.592, 6.2, 17.695], [0.869, 7.297, 23.406], [9.622, 8.592, 23.034], [4.481, 10.074, 18.07], [2.619, 2.091, 21.447], [1.5, 3.452, 16.468], [4.368, 0.677, 21.932], [4.366, 5.925, 21.926], [2.856, 9.686, 14.728], [6.122, 7.337, 21.443], [4.324, 5.927, 19.842], [7.864, 2.044, 23.404], [0.842, 10.118, 18.189], [7.88, 6.344, 19.716], [2.838, 4.724, 19.379], [7.87, 7.294, 23.399], [0.868, 5.93, 21.93], [8.078, 4.912, 18.216], [0.865, 4.491, 23.459], [9.882, 3.726, 18.171], [4.189, 5.228, 15.369], [6.282, 5.854, 17.66], [4.367, 4.485, 23.454], [0.043, 4.793, 16.362], [1.249, 8.136, 18.596], [9.625, 2.093, 21.449], [2.619, 8.589, 23.032], [4.12, 8.054, 18.064], [4.226, 3.33, 18.869], [0.926, 5.733, 19.849], [4.096, 8.646, 13.005], [7.867, 4.486, 23.455], [7.545, 3.3, 19.237], [9.621, 10.064, 21.646], [7.913, 0.842, 19.712], [2.344, 1.697, 14.573], [6.118, 4.811, 21.64], [2.332, 7.376, 16.998], [8.11, 4.483, 16.215], [4.37, 7.292, 23.399], [2.617, 7.341, 21.446], [9.629, 7.343, 21.446], [7.768, 10.14, 16.013], [7.867, 5.926, 21.928], [9.398, 8.961, 18.547], [2.616, 4.813, 21.644], [7.868, 0.675, 21.933], [4.371, 9.734, 23.457], [7.867, 9.736, 23.458], [0.871, 9.739, 23.462], [5.813, 7.14, 19.118], [10.007, 8.414, 15.27], [6.08, 1.041, 17.683], [1.569, 1.013, 9.804], [0.185, 1.704, 15.611], [4.333, 6.674, 13.829], [3.248, 7.805, 15.202], [0.903, 9.713, 13.747], [9.727, 0.912, 17.616], [6.193, 4.917, 15.691], [2.616, 5.564, 17.696], [3.373, 3.327, 15.775], [6.169, 0.826, 15.491], [6.026, 2.771, 13.047], [4.355, 10.332, 15.917], [0.88, 6.49, 15.842], [3.449, 0.342, 12.832]]}, "run_times": ["melt and quench of 2 cells with the learned potential PET-MAD, 64 runs (160 atoms): 1,886 to 6,805 s each on 4 vCPUs (AMD EPYC, Intel Xeon).", "r²SCAN relaxation, 128 runs (160 atoms): 115 to 591 s each on 16 vCPUs (AMD EPYC, Intel Xeon).", "HSE06 single point, 4 runs (160 atoms): 429 to 851 s each on 16 vCPUs (AMD EPYC, Intel Xeon)."]}